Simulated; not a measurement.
{"formula": "Ti4CN3", "space_group": "Pm-3m", "property": "plasma frequency and Fermi velocity", "method": {"name": "r²SCAN", "program": "The DFT code and BoltzTraP2 26.3.1", "known_error": "In our tests on 28 metals, its plasma frequencies missed the measured ones by 13% in the median and were mostly too high, most of all in the magnets Fe and FeSn, at 1.7 and 2.6 times the measured."}, "notes": ["BoltzTraP2 interpolated the bands from 240 irreducible k-points. The sums over the Fermi surface are at 300 K, without spin–orbit coupling. The plasma frequency is Drude's, unscreened. All electrons are taken to have one mean free path λ, which isn't calculated. Correlations that make electrons heavier are left out."], "structure": {"cell": {"a": 4.254}, "sites": [["Ti", "1a", 0, 0, 0], ["Ti", "3c", 0, 0.5, 0.5], ["C", "1b", 0.5, 0.5, 0.5], ["N", "3d", 0.5, 0, 0]], "relaxed_in": "r²SCAN", "starting_structure": "an ordered model of a disordered alloy, made by putting other elements into a structure from the Materials Project or the Crystallography Open Database and relaxing it with the learned potential PET-OMat"}, "values": {"plasma_frequency_eV": 6.54, "rms_fermi_velocity_1e5_m_per_s": 6.63, "resistivity_times_mean_free_path_1e-16_ohm_m2": 7.77}, "ground_state": {"method": "r²SCAN", "program": "dft", "energy_above_hull_meV_per_atom": 5, "magnetic_order": "none"}, "run_times": {"this_property": ["r²SCAN single point with band energies, 5 runs (8 atoms, 9×9×9 k-mesh): from 6 s (bands at 56 k-points) to 11 s (bands at 320 k-points) on 4 vCPUs (AMD EPYC), summing to 42 s.", "BoltzTraP2, band interpolation and Boltzmann transport, 3 runs (8 atoms, 6 bands): from 11 s (56 irreducible k-points) to 11 s (240 irreducible k-points) on 4 vCPUs (AMD EPYC), summing to 33 s.", "Together these used 5.0 vCPU-minutes."]}}